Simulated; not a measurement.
{"formula": "BaLa3Se4", "space_group": "P6_3/mmc", "property": "barrier to an atom's migration", "of": {"atom": "Ba", "mechanism": "interstitial", "path": "the easiest that leads in all three directions"}, "method": {"name": "r²SCAN+rVV10 in a supercell, on paths from nudged elastic bands in the learned potential PET-MAD", "program": "The DFT code, with UPET 0.3.1 and ASE 3.30 for the paths", "known_error": ""}, "notes": ["The barrier is the least energy, above the lowest form of one isolated interstitial, at which the hops that were found join into one network in three directions. The energy to make the interstitial, its binding to other defects, and zero-point motion are left out.", "The supercell has 64 atoms and repeats every 8.7 Å, with the crystal's lattice held. The interstitial is neutral, since the crystal is a metal.", "The potential's own figures and the hops' lengths come from structures that the learned potential PET-MAD relaxed and DFT didn't. The potential was trained on r²SCAN.", "The search follows a limited number of forms and hops, and can miss a lower path.", "Fixed settings of the search for hops, unless a run says otherwise: BFGS relaxes the defect's forms to 0.015 eV/Å or for 150 steps, whichever comes first. Each hop is first relaxed halfway along, in up to 5 of the roomiest ways past the atoms in between. Only hops that may bear on a barrier, and a few more, get a band, by one of those ways. Another way gets one only if its middle lies below that band's top, so a lower way can be missed. A band starts with 5 to 9 images between its ends, and has springs of 1 eV/Å² and the improved tangent. FIRE moves it to 0.3 eV/Å or for 25 steps, and then, with its top image climbing and looser limits for the others, to 0.04 eV/Å or for 80 steps. A band that passes a resting place is split there. A top image that hasn't settled is then moved on its own, by BFGS. A hop is given up if its ends relax to other places, if over 0.12 eV/Å is left on its top image, or if an atom jumps over 2.2 Å between images. In a larger cell BFGS relaxes each form and saddle to 0.01 eV/Å or for 110 steps, with a saddle kept from moving along its unstable mode, or along its band if none is found. It counts as lost there if its fastest atom's distance to one of its 4 nearest neighbours changes by over 0.3 Å. Any band still running 120 minutes into the search is stopped, and so is any relaxation at 180 minutes.", "Fixed settings of the denser bands in PET-MAD: up to 12 hops that still have no saddle, and may decide the easiest path or the barrier that was asked for, get such bands from two starts, and keep the lower. Those have 7 to 35 images between their ends, whatever number the run has set, and springs of 5 eV/Å². FIRE moves them whole for up to 250 steps, and only then do their top images climb, by BFGS. They are given up 220 minutes into the search, and in this potential the search's other two limits on time are 180 minutes longer than usual.", "Fixed settings of DFT's correction of a hop: it takes up to 10 quasi-Newton steps, which start from the potential's force constants and move no atom over 0.2 Å. They end once the next is predicted to change the energy by under 0.02 eV, or 0.06 after the last that is allowed, and that change is added. A saddle whose first forces reach 0.15 eV/Å (rms) is also tested by a step off it, if any step is left."], "values": {"barrier_in_all_three_directions_eV": 1.93, "hops_calculated_in_DFT": [{"between": "form A and form C", "length_Å": 3.65, "saddle_above_the_lowest_form_eV": 1.16}, {"between": "form C and form D", "length_Å": 3.21, "saddle_above_the_lowest_form_eV": 1.4}, {"between": "form E and form E", "length_Å": 2.94, "saddle_above_the_lowest_form_eV": 1.68}, {"between": "form D and form E", "length_Å": 3.07, "saddle_above_the_lowest_form_eV": 1.93}], "energy_above_the_lowest_form_eV": {"form A": 0.0, "form B": 0.64}, "neighbours_of_the_moving_atom": {"at_the_limiting_saddle": "2 La at 2.80 to 3.22 Å and 3 Se at 2.85 to 3.16 Å", "nearest_other_atom_there": "Se at 3.48 Å"}, "by_the_learned_potential_alone": {"barrier_in_all_three_directions_without_size_correction_eV": 2.19, "energies_along_the_limiting_hop_without_size_correction_eV": [1.29, 1.46, 1.89, 2.19, 1.91, 1.48, 1.33], "limiting_hop_bows_by_Å": 0.5}}, "structure": {"cell": {"a": 4.345, "c": 29.068}, "sites": [["Ba", "2c", "1/3", "2/3", 0.25], ["La", "2a", 0, 0, 0], ["La", "4f", "1/3", "2/3", 0.6183], ["Se", "4e", 0, 0, 0.1788], ["Se", "4f", "1/3", "2/3", 0.0597]], "relaxed_in": "r²SCAN+rVV10", "starting_structure": "a calculated one from the Alexandria database"}, "ground_state": {"method": "r²SCAN+rVV10", "program": "dft", "energy_above_hull_meV_per_atom": 25, "magnetic_order": "none"}, "notes_on_the_results": {"notes": ["As the potential relaxes it in this supercell, without DFT, the interstitial can rest in several forms. Form A is at (0.67, 0.33, 0.25), with 6 Se at 3.19 Å, 2 La at 3.92 to 3.96 Å and 3 Ba at 3.00 Å. Form B, which is 0.44 eV higher, is a pair of Ba atoms 3.20 Å apart, in place of one on a site of Ba. Form C, which is 0.75 eV higher, is at (0.33, 0.67, 0.16), with 4 Se at 2.88 to 3.01 Å, 3 La at 3.13 Å and 1 Ba at 3.19 Å. Form D, which is 1.29 eV higher, is at (0.00, 0.00, 0.09), with 4 Se at 2.93 Å and 4 La at 3.01 to 3.06 Å. Form E, which is 1.33 eV higher, is at (0.67, 0.33, 0.03), with 4 Se at 2.89 to 2.95 Å and 4 La at 3.04 Å.", "The barrier isn't corrected for the strain between the defect and its periodic copies, which is often worth 0.1 eV. The potential's correction, from a cell of 256 atoms (17.4 Å), wasn't applied, since the potential misses r²SCAN+rVV10's energy for a form or saddle here by over 0.2 eV. With the larger cell's energies, the potential's own barrier would go from 2.19 to 2.76 eV. No elastic band was run there, and its forms and saddles were only relaxed again, so one of them may have turned into another.", "On the potential's interstitial and saddle, r²SCAN+rVV10 found forces of 0.12 eV/Å (rms). Relaxing them in r²SCAN+rVV10 moved atoms by up to 0.16 Å. That took 1 step for the interstitial and 1 step for the saddle.", "Of 26 candidate hops, the potential has a finished band for 17. The search dropped 8 of the 26 beforehand, for lying over about 5 eV halfway or for sliding to another resting place. With no correction for the cell's size, it has the limiting hop's top at 2.19 eV. The lowest hops that this calculation left to the potential are one from form A to form B, of 1.82 Å along ⟨1 −1 0⟩, with its top at 0.45 eV; one from form A to form C, in which 2 atoms move together, by 2.69 and 2.50 Å, at 1.28 eV; one from form C to form C, of 4.34 Å along a, at 1.94 eV. Those with no finished band include one from form C to form C, in which 2 atoms move, by 2.69 and 2.69 Å, whose roughly relaxed middle lies at 0.98 eV.", "The easiest path, which crosses the crystal in the ab plane, takes 0.64 eV, by a calculation that rests partly on structures which only the potential relaxed.", "In the supercell the potential has 0.45 eV for the saddle that limits its own easiest path, and on the same structures, with no atom moved, a second potential, PET-OMat, has 0.43 eV."]}, "run_times": {"this_property": ["The learned potential PET-MAD, relaxations and nudged elastic bands for an interstitial's hops, then single points of the smaller cell in PET-OMat (65 atoms, at least 17 paths, minima and saddles relaxed again with 257 atoms): 89 min on 16 vCPUs (Intel Xeon).", "The learned potential PET-MAD, finite-difference Hessian to precondition DFT's steps, 6 runs (65 atoms): 32 to 58 s each on 4 vCPUs (AMD EPYC), summing to 5.2 min.", "r²SCAN+rVV10 single point, 13 runs (65 atoms, 50 k-points): 77 s to 9.1 min each on 16 vCPUs, summing to 65 min.", "Together these used 41 vCPU-hours."]}}